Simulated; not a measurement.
{"formula": "Ba4RhNBr2", "space_group": "P2/m", "property": "band gap", "method": {"name": "HSE06, without phonons or spin–orbit coupling, but for the values that name the coupling", "program": "dft", "known_error": "In our tests on 13 compounds of Ru, Rh or Os without moments, to which it gave under 2.3 eV, HSE06's gap was always wider than the measured one, by 0.35 eV on average."}, "notes": ["Coordinates of k are in the reciprocal axes of the conventional cell."], "structure": {"cell": {"a": 7.443, "b": 4.293, "c": 8.235, "beta": 107.41}, "sites": [["Ba", "2m", 0.2786, 0, 0.8085], ["Ba", "2n", 0.2577, 0.5, 0.1966], ["Rh", "1a", 0, 0, 0], ["N", "1e", 0.5, 0.5, 0], ["Br", "1f", 0, 0.5, 0.5], ["Br", "1g", 0.5, 0, 0.5]], "relaxed_in": "r²SCAN+rVV10", "starting_structure": "a calculated one from the Alexandria database"}, "values": {"band_gap_eV": 0.7, "gap_type": "indirect", "valence_top_at": "zone-boundary point k = (0, 0.5, 0.5)", "conduction_bottom_at": "zone-boundary point k = (0, 0, 0.5)", "least_direct_gap_eV": 1.26, "least_direct_gap_at": "zone-boundary point k = (0.5, 0.5, 0)", "band_gap_with_spin_orbit_eV": 0.69}, "ground_state": {"method": "r²SCAN+rVV10", "program": "dft", "energy_above_hull_meV_per_atom": 10, "band_gap_eV": 0.58, "magnetic_order": "none"}, "notes_on_the_results": {"notes": ["The gap with spin–orbit coupling is HSE06's, less the 0.01 eV that the coupling takes from the gap in r²SCAN on this structure."]}, "run_times": {"this_property": ["HSE06 single point with band energies (8 atoms, 72 k-points, bands at 5 k-points): 27 s on 16 vCPUs (Intel Xeon).", "HSE06 single point (8 atoms, 72 k-points): 39 s on 16 vCPUs (Intel Xeon).", "r²SCAN single point, 2 runs (8 atoms): 11 s (36 k-points) and 33 s (168 k-points) on 4 vCPUs (Intel Xeon).", "r²SCAN single point with band energies (8 atoms, 96 k-points, bands at 170 k-points): 11 s on 16 vCPUs (Intel Xeon).", "r²SCAN single point with band energies, 2 runs (8 atoms, 96 k-points): 17 s (bands at 19 k-points) and 28 s (bands at 36 k-points) on 4 vCPUs (Intel Xeon).", "r²SCAN+SOC single point with band energies (8 atoms, 60 k-points, with a search for the band edges over many further k-points): 21 s on 16 vCPUs (Intel Xeon).", "Together these used 32 vCPU-minutes.", "Of these, the runs added for a study of the band edges with spin–orbit coupling (methods run: r²SCAN, r²SCAN+SOC) used 14 vCPU-minutes.", "A calculation may also rest on runs that weren't added for it."]}}